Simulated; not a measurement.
{"formula": "LaFe4Sb12", "space_group": "Im-3", "property": "the elastic constants, and the bulk, shear and Young's moduli", "method": {"name": "small strains, starting from the crystal as relaxed in LAK", "program": "VASP 6.6.1", "run_in": "LAK", "as_run": ["VASP strained the relaxed crystal, in LAK."], "in_general": "The cell is strained slightly along each independent direction, its atoms are relaxed, and the elastic constants are read from the stresses, in the ground state's own method and magnetic order. The moduli are Hill's means for a dense polycrystal at 0 K. They say how a perfect crystal gives at first, and nothing of when it yields or breaks. Our DFT code, VASP or ABINIT gives the forces and stresses, and our own scripts fit the constants to them. Outside our DFT code they also relax the atoms, and they correct VASP's stress for its cutoff."}, "notes": ["VASP strained the relaxed crystal, in LAK."], "values": {"bulk_modulus_in_GPa": null, "shear_modulus_in_GPa": null, "Young's_modulus_in_GPa": null}, "structure": {"cell": {"a": 9.514}, "sites": [["La", "2a", 0, 0, 0], ["Fe", "8c", 0.25, 0.25, 0.25], ["Sb", "24g", 0, 0.1581, 0.3362]], "relaxed_in": "LAK", "starting_structure": "a calculated one from the Materials Project"}, "notes_on_the_results": {"notes": ["Stiffness: no result. A strained cell's calculation didn't finish."]}, "run_times": {"this_calculation": ["The learned potential PET-OMat, finite-difference Hessian to precondition DFT's relaxation (34 atoms): 13 s on 4 vCPUs (AMD EPYC).", "VASP, LAK relaxation in a fixed cell for the elastic constants, unfinished (34 atoms, 5×5×5 k-mesh, spin-polarised): 5.0 h on 32 vCPUs (AMD EPYC).", "Together these used 160 vCPU-hours."]}}